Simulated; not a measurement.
{"formula": "C12OBr10", "space_group": "P-1", "property": "electric field gradients and quadrupole couplings", "method": {"name": "r²SCAN+rVV10", "program": "dft", "known_error": "In our tests on 74 crystals, 83 quadrupole couplings of various elements lay typically 10% from the measured ones, and within 25% four times in five, though small ones can be far off."}, "notes": ["The gradients are for atoms at rest. Vzz is the tensor's principal value of largest size. A coupling is the size of eQVzz/h, for the isotope's tabulated quadrupole moment Q (Stone, IAEA, INDC(NDS)-0833, 2021). A site's number counts its element's sites in the structure's order.", "The remaining notes are on the crystal's structure and ground state.", "In a crystal of molecules, the gap in r²SCAN+rVV10 was typically 35 to 45% narrower than by G₀W₀ in our tests."], "caution": "Some of these results are doubtful; see the notes after them.", "values": {"sites": {"C1": {"Vzz_1e21_V_per_m2": 2.41, "asymmetry": 0.58}, "C2": {"Vzz_1e21_V_per_m2": -2.0, "asymmetry": 0.93}, "C3": {"Vzz_1e21_V_per_m2": 2.6, "asymmetry": 0.94}, "C4": {"Vzz_1e21_V_per_m2": 2.12, "asymmetry": 0.97}, "C5": {"Vzz_1e21_V_per_m2": 2.46, "asymmetry": 0.77}, "C6": {"Vzz_1e21_V_per_m2": 2.49, "asymmetry": 0.66}, "C7": {"Vzz_1e21_V_per_m2": 2.25, "asymmetry": 0.74}, "C8": {"Vzz_1e21_V_per_m2": 2.65, "asymmetry": 0.93}, "C9": {"Vzz_1e21_V_per_m2": 2.29, "asymmetry": 0.7}, "C10": {"Vzz_1e21_V_per_m2": 2.12, "asymmetry": 0.97}, "C11": {"Vzz_1e21_V_per_m2": 2.61, "asymmetry": 0.65}, "C12": {"Vzz_1e21_V_per_m2": -2.06, "asymmetry": 0.99}, "O": {"Vzz_1e21_V_per_m2": 18.9, "asymmetry": 0.73, "isotope": "17O", "quadrupole_coupling_size_MHz": 11.7, "highest_NQR_line_MHz": 3.25}, "Br1": {"Vzz_1e21_V_per_m2": 82.4, "asymmetry": 0.17, "Vzz_axis": "towards a neighbouring C", "isotope": "79Br", "quadrupole_coupling_size_MHz": 615, "highest_NQR_line_MHz": 309}, "Br2": {"Vzz_1e21_V_per_m2": 83.4, "asymmetry": 0.19, "Vzz_axis": "towards a neighbouring C", "isotope": "79Br", "quadrupole_coupling_size_MHz": 623, "highest_NQR_line_MHz": 313}, "Br3": {"Vzz_1e21_V_per_m2": 82.1, "asymmetry": 0.16, "Vzz_axis": "towards a neighbouring C", "isotope": "79Br", "quadrupole_coupling_size_MHz": 613, "highest_NQR_line_MHz": 308}, "Br4": {"Vzz_1e21_V_per_m2": 83.5, "asymmetry": 0.15, "Vzz_axis": "towards a neighbouring C", "isotope": "79Br", "quadrupole_coupling_size_MHz": 623, "highest_NQR_line_MHz": 313}, "Br5": {"Vzz_1e21_V_per_m2": 82.7, "asymmetry": 0.15, "Vzz_axis": "towards a neighbouring C", "isotope": "79Br", "quadrupole_coupling_size_MHz": 617, "highest_NQR_line_MHz": 310}, "Br6": {"Vzz_1e21_V_per_m2": 82.2, "asymmetry": 0.19, "Vzz_axis": "towards a neighbouring C", "isotope": "79Br", "quadrupole_coupling_size_MHz": 614, "highest_NQR_line_MHz": 309}, "Br7": {"Vzz_1e21_V_per_m2": 81.7, "asymmetry": 0.16, "Vzz_axis": "towards a neighbouring C", "isotope": "79Br", "quadrupole_coupling_size_MHz": 610, "highest_NQR_line_MHz": 306}, "Br8": {"Vzz_1e21_V_per_m2": 82.3, "asymmetry": 0.18, "Vzz_axis": "towards a neighbouring C", "isotope": "79Br", "quadrupole_coupling_size_MHz": 614, "highest_NQR_line_MHz": 309}, "Br9": {"Vzz_1e21_V_per_m2": 82.0, "asymmetry": 0.15, "Vzz_axis": "towards a neighbouring C", "isotope": "79Br", "quadrupole_coupling_size_MHz": 612, "highest_NQR_line_MHz": 307}, "Br10": {"Vzz_1e21_V_per_m2": 82.7, "asymmetry": 0.17, "Vzz_axis": "towards a neighbouring C", "isotope": "79Br", "quadrupole_coupling_size_MHz": 617, "highest_NQR_line_MHz": 310}}}, "structure": {"cell": {"a": 8.23, "b": 8.922, "c": 14.31, "alpha": 80.16, "beta": 84.18, "gamma": 63.39}, "sites": [["C", "2i", 0.0063, 0.257, 0.3905], ["C", "2i", 0.0297, 0.6358, 0.1427], ["C", "2i", 0.0365, 0.3587, 0.182], ["C", "2i", 0.0415, 0.2069, 0.4874], ["C", "2i", 0.1125, 0.5891, 0.875], ["C", "2i", 0.1133, 0.4681, 0.1869], ["C", "2i", 0.1277, 0.3086, 0.9088], ["C", "2i", 0.1275, 0.1606, 0.3242], ["C", "2i", 0.1903, 0.0552, 0.5185], ["C", "2i", 0.1968, 0.4223, 0.9191], ["C", "2i", 0.2769, 0.0092, 0.3555], ["C", "2i", 0.3077, 0.9553, 0.4522], ["O", "2i", 0.105, 0.1967, 0.2282], ["Br", "2i", 0.1118, 0.6555, 0.4233], ["Br", "2i", 0.128, 0.7846, 0.1543], ["Br", "2i", 0.2002, 0.7478, 0.8826], ["Br", "2i", 0.2093, 0.5509, 0.6479], ["Br", "2i", 0.232, 0.9855, 0.649], ["Br", "2i", 0.2476, 0.0818, 0.9656], ["Br", "2i", 0.3298, 0.3844, 0.2531], ["Br", "2i", 0.4076, 0.3517, 0.9878], ["Br", "2i", 0.4328, 0.8843, 0.2624], ["Br", "2i", 0.4914, 0.2485, 0.5073]], "relaxed_in": "r²SCAN+rVV10", "starting_structure": "a measured one from the Crystallography Open Database"}, "ground_state": {"method": "r²SCAN+rVV10", "program": "dft", "energy_above_hull_meV_per_atom": 264, "magnetic_order": "none"}, "notes_on_the_results": {"notes": ["By Löwdin's projections, Br2's p orbital along the axis of Vzz holds 1.14 electrons, and the two across it 1.93 each on average; Br4's p orbital along the axis of Vzz holds 1.15 electrons, and the two across it 1.93 each on average; Br5's p orbital along the axis of Vzz holds 1.15 electrons, and the two across it 1.94 each on average. These counts move charge from anions to cations, so they compare only between sites with like neighbours, and to about 0.03 electron. In our tests such counts followed large changes of a gradient, but not always those of about 10%.", "Where the asymmetry is near 1, Vzz's sign and axis say little."]}, "run_times": {"this_property": ["r²SCAN+rVV10 single point with electric field gradients (46 atoms, 60 k-points): 79 s on 16 vCPUs (Intel Xeon).", "r²SCAN+rVV10 single point (46 atoms, 60 k-points): 39 s on 16 vCPUs (AMD EPYC).", "Together these used 31 vCPU-minutes."]}}